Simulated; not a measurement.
{"formula": "Ba3VO5", "space_group": "P4/ncc", "property": "band gap and magnetic moments under pressure", "method": {"name": "r²SCAN+U (U = 1 eV on V), from cells of slightly less and more volume with the shape and atoms relaxed, at 0 K", "program": "dft", "known_error": "In our tests of r²SCAN on nine mostly stiff crystals without moments, the gap's dE/d ln V was on average 1.0 eV from the measured one and its dE/dP 7 meV per GPa, though a soft crystal's error per GPa can be many times that, and those tests say nothing of a magnet's slopes."}, "notes": ["The remaining notes are on the crystal's structure and ground state.", "r²SCAN+U can choose the wrong magnetic order, or give one to a crystal that really has none.", "A U can give moments to a compound with one d electron that really has none, as it does the metal SrVO₃, and VO₂, whose ions really pair."], "caution": "Some of these results are doubtful; see the notes after them.", "structure": {"origin_choice": 2, "cell": {"a": 7.287, "c": 11.93}, "sites": [["Ba", "4c", 0.25, 0.25, -0.0037], ["Ba", "8f", 0.0685, 0.9315, 0.25], ["V", "4b", 0.75, 0.25, 0], ["O", "4c", 0.25, 0.25, 0.2778], ["O", "16g", 0.0992, 0.6327, 0.4056]], "relaxed_in": "r²SCAN+U (U = 1 eV on V)", "starting_structure": "a guess, made by putting other elements into another crystal's structure, and relaxing or resizing it with learned potentials"}, "values": {"gap_slope_with_pressure_meV_per_GPa": -12.1, "gap_slope_with_log_volume_eV": 0.77, "least_direct_gap_slope_with_log_volume_eV": 0.78, "log_moment_slope_with_log_volume": 0.07, "hydrostatic_bulk_modulus_GPa": 63.9}, "ground_state": {"method": "r²SCAN+U", "program": "dft", "energy_above_hull_meV_per_atom": 0, "band_gap_eV": 1.02, "magnetic_order": "antiferromagnetic", "kind_of_order_is_decided_in_this_method": false}, "notes_on_the_results": {"notes": ["With 2% less and more volume (steps of 0.02 in ln V), and the shape and atoms relaxed, in the same magnetic order, the pressure changes by +1.38 and −1.17 GPa, which is a bulk modulus of 63.9 GPa. Each 1% of volume changes a by 0.44% and c by 0.13%.", "The r²SCAN+U gap changes by −16 meV when squeezed and by +15 meV when stretched, so dE/d ln V is 0.77 eV and dE/dP is −12.1 meV per GPa.", "The gap stays direct, so the least direct gap has nearly the same slope.", "The integral of the spin density's size, which is 0.13 μB per atom, changes by −0.15% when squeezed and by +0.13% when stretched, so d ln m/d ln V is 0.07.", "A slope of under 1 eV in the volume is within the method's error, so even its sign is unsure.", "The remaining notes are on the crystal's structure and ground state.", "The magnetic order is undecided, since the lowest states are too close to rank with confidence.", "The gap depends on the order: in r²SCAN+U and on the same k-points, another state, with a net moment of 0.5 μB per formula unit, has a gap that is 0.08 eV narrower."]}, "run_times": {"this_property": ["r²SCAN+U relaxation in a fixed cell, 7 runs (36 atoms, 64 k-points, spin-polarised): from 68 s (3 steps) to 84 s (4 steps) on 16 vCPUs (AMD EPYC), summing to 9.0 min.", "r²SCAN+U single point with band energies, 3 runs (36 atoms, 64 k-points, bands at 22 k-points, spin-polarised): 44 to 52 s each on 16 vCPUs (AMD EPYC), summing to 2.4 min.", "Together these used 3.0 vCPU-hours."]}}